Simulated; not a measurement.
{"formula": "PtS2", "space_group": "R-3m", "property": "Seebeck coefficient against doping and temperature", "of": {"carriers": "holes"}, "method": {"name": "Boltzmann equation at a constant relaxation time, on r²SCAN's bands with spin–orbit coupling and without rVV10", "program": "The DFT code and BoltzTraP2 26.3.1", "known_error": "In our only tests with gaps over 1 eV in r²SCAN, on three oxides and TiCoSb, whose gaps reach 2.2 eV, it fell short of all 14 measured coefficients, typically by a third."}, "notes": ["BoltzTraP2 interpolated the bands from 572 k-points that symmetry leaves distinct, and misses further points near the edges by about 1 meV.", "Each mass is that of one parabolic band with as many holes and the same conductivity or Seebeck coefficient.", "The values without an axis are for grains of all orientations side by side.", "While one sign of carrier conducts, the coefficient depends on how the relaxation time changes with energy, and not on its length. The second set of values has scattering in proportion to the density of states, which in doped crystals missed measurements by more, nearly always falling short, and sometimes had the wrong sign.", "Doping only moves the Fermi level in the static crystal's bands, which is crude at 10²¹ per cm³. Phonon drag and polarons are left out, and whether the crystal can be so doped or so heated isn't calculated.", "The remaining notes are on the crystal's structure and ground state.", "The gap in r²SCAN+rVV10 is typically 20 to 30% too narrow, by our tests."], "caution": "Some of these results are doubtful; see the notes after them.", "values": {"net_doping_per_cm3": [1e+18, 1e+19, 1e+20, 1e+21], "seebeck_coefficient_microvolt_per_K": {"300 K": [774, 576, 378, 181], "600 K": [821, 623, 424, 224], "900 K": [828, 646, 448, 248]}, "seebeck_coefficient_with_scattering_by_density_of_states_microvolt_per_K": {"300 K": [750, 552, 358, 188], "600 K": [838, 639, 441, 245], "900 K": [800, 662, 464, 264]}, "seebeck_coefficient_by_axis_microvolt_per_K": {"a": {"300 K": [776, 578, 380, 183], "600 K": [822, 624, 426, 225], "900 K": [830, 647, 449, 248]}, "c": {"300 K": [757, 559, 361, 167], "600 K": [812, 613, 415, 216], "900 K": [813, 640, 442, 242]}}, "conductivity_over_relaxation_time_1e18_per_ohm_m_s": {"300 K": [0.017, 0.17, 1.7, 16], "600 K": [0.016, 0.16, 1.6, 15], "900 K": [0.015, 0.15, 1.5, 15]}, "conductivity_over_relaxation_time_by_axis_1e18_per_ohm_m_s": {"a": {"300 K": [0.022, 0.22, 2.2, 21], "600 K": [0.021, 0.21, 2.1, 20], "900 K": [0.02, 0.2, 2.0, 19]}, "c": {"300 K": [0.0065, 0.065, 0.64, 5.9], "600 K": [0.0054, 0.054, 0.54, 5.2], "900 K": [0.0051, 0.05, 0.5, 4.9]}}, "undoped_seebeck_coefficient_microvolt_per_K": {"900 K": -475}, "undoped_seebeck_coefficient_with_scattering_by_density_of_states_microvolt_per_K": {"900 K": -744}, "undoped_seebeck_coefficient_by_axis_microvolt_per_K": {"a": {"900 K": -449}, "c": {"900 K": -614}}, "undoped_conductivity_over_relaxation_time_1e18_per_ohm_m_s": {"900 K": 0.003}, "undoped_conductivity_over_relaxation_time_by_axis_1e18_per_ohm_m_s": {"a": {"900 K": 0.0038}, "c": {"900 K": 0.0014}}, "undoped_carriers_of_each_sign_per_cm3": {"900 K": 5.3e+16}, "fermi_level_below_the_valence_band_top_eV": {"300 K": [-0.17, -0.11, -0.05, 0.02], "600 K": [-0.39, -0.27, -0.15, -0.02], "900 K": [-0.61, -0.43, -0.26, -0.06]}, "conductivity_mass_in_electron_masses": {"300 K": [1.7, 1.7, 1.7, 1.7], "600 K": [1.8, 1.8, 1.8, 1.8], "900 K": [1.9, 1.9, 1.9, 1.9]}, "seebeck_mass_in_electron_masses": {"300 K": [8.8, 8.8, 8.7, 8.1], "600 K": [6.3, 6.3, 6.3, 5.9], "900 K": [5.1, 5.1, 5.0, 4.8]}, "highest_power_factor_over_relaxation_time_1e10_W_per_m_K2_s": {"300 K": 53, "600 K": 77, "900 K": 89}, "doping_at_that_power_factor_per_cm3": {"300 K": 1e+21, "600 K": 1e+21, "900 K": 1e+21}, "seebeck_coefficient_at_that_power_factor_microvolt_per_K": {"300 K": 181, "600 K": 224, "900 K": 248}, "gap_of_these_bands_eV": 1.55}, "structure": {"cell": {"a": 3.523, "c": 18.561}, "sites": [["Pt", "3a", 0, 0, 0], ["S", "6c", 0, 0, 0.4005]], "relaxed_in": "r²SCAN+rVV10", "starting_structure": "a calculated one from the Alexandria database"}, "ground_state": {"method": "r²SCAN+rVV10", "program": "dft", "energy_above_hull_meV_per_atom": 38, "magnetic_order": "none"}, "notes_on_the_results": {"notes": ["The undoped crystal's own electrons and holes change the coefficient by 10 μV/K or more up to 10¹⁸ per cm³ at 900 K, and the second set's often at heavier doping and lower temperature too. Those values hang on the gap, and on giving electrons and holes the same relaxation time. r²SCAN usually makes a gap too narrow. HSE06 gives these bands a gap of 2.11 eV.", "The bands have a gap of 1.55 eV, against a gap of 1.53 eV without spin–orbit coupling.", "Within 0.3 eV of their top, the valence bands have maxima at a point near k = (0.13, 0.13, 0) (6 valleys). Here k is in the reciprocal axes of the conventional cell. Valleys with a barrier of under 15 meV between them count as one.", "The undoped values hang on the gap, and the coefficient above all on the assumption that electrons and holes have the same relaxation time. At 900 K they hold only for a perfect crystal, since a real one's defects can outnumber so few carriers. At 900 K the coefficient can be tens of μV/K off, since the sums count no state over 18 kT from the Fermi level. At 300 and 600 K the gap is too wide for the sums to give them.", "The highest power factor is sought among the dopings of 10¹⁷ to 10²¹ per cm³ that give the coefficient the carriers' own sign, and leave the Fermi level within 0.5 eV of the gap. At 300, 600 and 900 K it is still rising at one of those limits.", "The remaining notes are on the crystal's structure and ground state.", "The crystal lies 38 meV per atom above another structure of this formula, a measured one (COD 1541044) in space group P-3m1."]}, "run_times": {"this_property": ["r²SCAN single point, 2 runs (3 atoms): 3 s (196 k-points) and 5 s (578 k-points) on 4 vCPUs (AMD EPYC).", "r²SCAN single point with band energies, 3 runs (3 atoms, 196 k-points): from 3 s (bands at 100 k-points) to 5 s (bands at 70 k-points) on 4 vCPUs (AMD EPYC), summing to 11 s.", "r²SCAN+SOC single point with band energies (3 atoms, 196 k-points, bands at 66 k-points): 9 s on 4 vCPUs (AMD EPYC).", "r²SCAN+SOC single point with band energies, 2 runs (3 atoms, 196 k-points): 8 s (bands at 263 k-points) and 10 s (bands at 279 k-points) on 16 vCPUs (AMD EPYC).", "BoltzTraP2, band interpolation and Boltzmann transport (3 atoms, 5 bands, 572 irreducible k-points): 8 s on 4 vCPUs (AMD EPYC).", "BoltzTraP2, band interpolation and search for valleys (3 atoms, 5 bands, 572 irreducible k-points): 5 s on 4 vCPUs (AMD EPYC).", "Together these used 7.5 vCPU-minutes."]}}